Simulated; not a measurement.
{"material": "amorphous SiO₂/largely crystalline HfO₂ with an oxide layer of 75% Sn and 25% La", "family": "dipole layers between amorphous silica and largely crystalline hafnia", "design": {"dopant": "Sn", "codopant": "La", "share": 25}, "added_cations_1e14_per_cm2": {"La": 1.81, "Sn": 5.44}, "method": "Learned potentials made this structure. NEP89 quenched the two films, and PET-MAD relaxed them, and then, with every mass set to 25 u, melted the middle of the stack at 5000 K, held it at 3200 K for 4.5 ps, cooled it to 1400 K in 9 ps and then to 100 K, and relaxed it. r²SCAN at 500 eV (PAW, Γ point, dipole correction) then relaxed it for up to 12 steps, towards 0.12 eV/Å. Atoms tagged 0 stayed where the potentials put them, and those tagged 2 moved as one body. The undoped stacks' and crystalline oxides' values were calculated beforehand in the DFT code, with the same PAW files. A threshold shift is the vacuum step of a blank, which is the same stack with a layer of HfO₂, less this stack's.", "check_against_measurements": "This method missed its check: for six elements, differences between mean shifts were 0.32 V off, where 0.25 was allowed and predicting no change gives 0.44. That supports a large change's direction, and not its size. The other quantities are unchecked. No measured shift was compared for Sn.", "limits": "There is no silicon channel, gate metal or fixed charge, and the layer was put at the interface by hand. The potentials have no explicit long-range electrostatics. PET-MAD's energies favour large dipoles more than r²SCAN's do, so it probably exaggerates differences between layers. The slab's free faces can set its gap. The melt's height is fixed by an assumed volume for each oxide, which the added thickness mostly repeats.", "note": "This is one small glass. Its step scatters from glass to glass by 0.6 to 1.2 V, depending on the layer, so only the mean of many is a prediction. A state's shares are as the DFT code divides it among the atoms, and another division would give other shares.", "zero_of_the_shifts": "The blank only adds HfO₂ to HfO₂, which should shift nothing, yet its vacuum step lies 0.26 ± 0.05 V from that of the stack with no layer, for an unknown cause. So the zero of these shifts is unsure by about that much, and those from the blank were mostly more negative than the measured ones. This layer's mean shift is negative from the blank and positive from the stack with no layer, so the calculation doesn't show which way it moves a threshold.", "threshold_shift_of_all_cells_V": {"mean": -0.218, "standard_error": 0.074, "cells": 124, "mean_from_the_stack_with_no_layer": 0.048}, "r2SCAN": {"vacuum_step_hafnia_less_silica_eV": -1.224, "slab_gap_eV": 2.874, "highest_filled_state_shares": {"Si": 0.02, "O": 0.95, "Hf": 0.01, "Sn": 0.01, "La": 0.02}, "lowest_empty_state_shares": {"Si": 0.01, "O": 0.54, "Hf": 0.07, "Sn": 0.36, "La": 0.01}, "threshold_shift_V": -0.859, "largest_force_left_eV_per_angstrom": 0.128, "dopants": {"La": {"effective_coordination_number": 5.43, "oxygen_bond_angstrom": 2.385, "share_of_its_oxygens_on_Si": 0.25, "share_of_its_oxygens_on_Hf": 0.67}, "Sn": {"effective_coordination_number": 5.4, "oxygen_bond_angstrom": 2.054, "share_of_its_oxygens_on_Si": 0.25, "share_of_its_oxygens_on_Hf": 0.86}}, "Si_O_Si_bridges": 42, "oxygens_on_one_Si": 12, "O_O_bonds": 0}, "structure_from_the_learned_potentials": {"cell_angstrom": [10.5, 10.5, 29.0], "elements": "Si Si Si O O Si O Si O O O O O Si O Si O Si O O O Si O O Si O O O O O Si Si Si O Si Si O Si O O O O Si O Si O O O O O Si Si O O O Si Si O O O Si O O Si O O O O O O O O Hf O O O Hf O O O O O O O O O O O Hf Hf O O O O Hf O Hf Hf Hf Hf Hf O O O O Hf O Hf O Hf Hf O O O O Hf O O Hf O Hf Hf Hf O O Hf Hf O Hf Hf O O O O Hf O O O O O O O O O Sn Sn O O O La O O O Sn La O O O O O O O O O Sn Sn Sn", "tags": "10000010011110101010001000001111110011000001101000111111111011110110100012221221221222211111122111212121121212221121112221122111221221211122122111111111111111111111111", "positions_angstrom": [[3.911, 6.469, 11.816], [4.351, 6.326, 8.642], [2.448, 8.462, 7.793], [2.838, 4.144, 5.953], [7.627, 9.33, 5.095], [5.653, 1.527, 7.542], [5.202, 0.72, 8.836], [7.677, 0.293, 5.789], [6.146, 0.677, 6.223], [4.527, 1.442, 16.398], [4.494, 5.133, 12.508], [3.954, 6.387, 10.212], [4.828, 7.725, 12.295], [7.079, 5.138, 5.895], [8.551, 0.341, 11.965], [1.261, 4.443, 6.202], [4.171, 0.165, 14.047], [0.442, 7.311, 6.143], [4.432, 9.749, 10.789], [1.574, 8.473, 6.409], [0.241, 3.421, 5.401], [9.214, 2.897, 5.718], [7.668, 1.236, 20.022], [8.537, 1.519, 5.058], [8.112, 7.9, 5.725], [5.745, 7.101, 8.483], [7.882, 7.853, 7.346], [10.353, 6.924, 7.594], [9.76, 4.619, 9.743], [0.517, 0.892, 11.104], [0.523, 7.113, 9.119], [9.469, 1.32, 11.099], [9.079, 5.868, 10.541], [1.458, 5.893, 9.677], [7.291, 6.694, 8.335], [4.309, 4.074, 6.631], [6.979, 8.876, 11.041], [7.874, 9.429, 12.334], [3.362, 9.729, 8.141], [4.557, 2.524, 6.943], [8.149, 4.062, 5.333], [8.451, 0.153, 7.207], [8.473, 1.536, 8.076], [9.967, 7.237, 10.354], [3.914, 0.028, 9.454], [7.405, 5.312, 7.487], [1.423, 8.437, 9.063], [3.285, 7.091, 7.707], [7.002, 2.208, 8.145], [9.685, 7.836, 5.291], [5.521, 9.058, 11.769], [8.438, 3.865, 12.446], [7.717, 6.309, 9.832], [2.538, 6.531, 12.71], [8.967, 5.383, 12.072], [1.875, 1.773, 11.004], [2.64, 0.759, 13.832], [9.005, 1.312, 9.565], [1.517, 3.253, 10.336], [4.376, 4.826, 8.066], [4.543, 2.917, 15.703], [6.907, 3.702, 11.882], [10.481, 7.355, 15.422], [0.851, 4.404, 9.418], [0.984, 4.418, 7.822], [2.808, 1.091, 9.882], [2.589, 1.718, 12.445], [9.368, 2.627, 7.316], [7.966, 9.944, 18.266], [7.318, 6.586, 5.16], [1.026, 5.926, 5.565], [5.529, 4.662, 5.705], [1.445, 9.922, 19.795], [3.768, 6.436, 22.119], [6.255, 1.19, 23.878], [3.768, 9.935, 22.121], [6.626, 2.969, 19.831], [6.297, 6.436, 21.921], [1.05, 6.432, 21.942], [2.44, 4.624, 20.057], [6.254, 4.687, 23.875], [3.455, 1.182, 23.939], [5.166, 1.175, 20.277], [8.695, 8.184, 23.941], [1.009, 4.682, 23.898], [6.255, 8.192, 23.871], [9.024, 2.929, 22.127], [1.616, 4.6, 15.092], [6.411, 6.56, 19.815], [3.863, 4.58, 18.552], [5.279, 6.208, 18.0], [8.231, 2.783, 17.999], [2.401, 6.091, 18.029], [6.297, 9.943, 21.917], [2.306, 6.433, 23.522], [7.667, 8.19, 20.169], [1.272, 6.388, 19.832], [9.007, 4.998, 18.25], [10.142, 1.181, 22.422], [6.474, 9.953, 19.794], [7.548, 9.934, 23.506], [2.501, 1.226, 20.097], [1.051, 9.934, 21.941], [2.629, 2.917, 18.112], [10.352, 4.619, 20.044], [2.306, 2.931, 23.521], [5.25, 10.126, 18.219], [10.139, 4.68, 22.424], [2.377, 8.109, 19.744], [7.547, 6.434, 23.508], [2.306, 9.933, 23.522], [9.024, 9.932, 22.125], [10.433, 8.14, 20.365], [5.124, 4.811, 20.258], [6.299, 2.932, 21.919], [1.291, 2.858, 19.782], [9.42, 2.768, 11.824], [10.417, 1.184, 20.341], [7.547, 2.93, 23.508], [3.455, 8.183, 23.938], [4.886, 4.685, 22.402], [1.077, 2.823, 16.26], [8.06, 2.734, 15.881], [1.052, 2.927, 21.939], [3.77, 2.934, 22.123], [3.335, 5.417, 14.439], [3.956, 1.201, 18.544], [5.238, 2.987, 18.431], [4.885, 8.187, 22.4], [4.887, 1.185, 22.402], [7.82, 4.882, 16.536], [1.01, 8.184, 23.899], [8.693, 4.68, 23.939], [10.333, 6.716, 18.276], [10.14, 8.183, 22.424], [7.618, 4.78, 19.732], [6.122, 3.145, 15.346], [9.906, 2.242, 15.501], [1.011, 1.185, 23.899], [8.697, 1.18, 23.94], [2.64, 10.2, 18.106], [9.025, 6.433, 22.129], [3.454, 4.685, 23.937], [8.856, 8.459, 13.059], [5.732, 10.335, 15.247], [1.098, 6.158, 16.429], [7.791, 6.899, 18.015], [8.151, 3.832, 14.033], [3.956, 4.26, 16.42], [3.783, 8.257, 17.748], [0.341, 2.083, 18.073], [1.658, 10.006, 13.632], [5.798, 8.424, 16.034], [6.53, 6.47, 16.369], [0.618, 8.086, 13.418], [10.474, 9.836, 18.38], [2.212, 1.699, 15.092], [5.155, 8.163, 20.172], [0.122, 4.5, 17.13], [2.882, 6.979, 15.597], [6.362, 9.738, 13.118], [4.109, 3.359, 14.149], [7.367, 0.849, 15.575], [5.565, 5.824, 14.726], [5.965, 4.175, 13.551], [9.224, 1.031, 18.678], [9.146, 8.34, 18.776]]}, "structure_after_r2SCAN": {"cell_angstrom": [10.5, 10.5, 29.0], "elements": "Si Si Si O O Si O Si O O O O O Si O Si O Si O O O Si O O Si O O O O O Si Si Si O Si Si O Si O O O O Si O Si O O O O O Si Si O O O Si Si O O O Si O O Si O O O O O O O O Hf O O O Hf O O O O O O O O O O O Hf Hf O O O O Hf O Hf Hf Hf Hf Hf O O O O Hf O Hf O Hf Hf O O O O Hf O O Hf O Hf Hf Hf O O Hf Hf O Hf Hf O O O O Hf O O O O O O O O O Sn Sn O O O La O O O Sn La O O O O O O O O O Sn Sn Sn", "tags": "10000010011110101010001000001111110011000001101000111111111011110110100012221221221222211111122111212121121212221121112221122111221221211122122111111111111111111111111", "positions_angstrom": [[3.699, 6.56, 11.727], [4.351, 6.326, 8.642], [2.448, 8.462, 7.793], [2.838, 4.144, 5.953], [7.627, 9.33, 5.095], [5.653, 1.527, 7.542], [5.127, 0.791, 8.86], [7.677, 0.293, 5.789], [6.146, 0.677, 6.223], [4.075, 1.544, 16.221], [4.205, 5.138, 12.291], [3.864, 6.519, 10.148], [4.603, 7.778, 12.288], [7.079, 5.138, 5.895], [8.334, 0.407, 11.914], [1.261, 4.443, 6.202], [3.847, -0.082, 14.203], [0.442, 7.311, 6.143], [4.195, 9.841, 10.812], [1.574, 8.473, 6.409], [0.241, 3.421, 5.401], [9.214, 2.897, 5.718], [7.171, 1.151, 19.726], [8.537, 1.519, 5.058], [8.112, 7.9, 5.725], [5.745, 7.101, 8.483], [7.882, 7.853, 7.346], [10.353, 6.924, 7.594], [9.728, 4.648, 9.724], [0.374, 0.94, 11.174], [0.519, 7.113, 9.118], [9.328, 1.368, 11.123], [9.059, 5.891, 10.53], [1.435, 5.882, 9.681], [7.291, 6.694, 8.335], [4.309, 4.074, 6.631], [6.716, 8.945, 10.95], [7.593, 9.516, 12.248], [3.362, 9.729, 8.141], [4.557, 2.524, 6.943], [8.149, 4.062, 5.333], [8.451, 0.153, 7.207], [8.473, 1.536, 8.076], [9.975, 7.245, 10.372], [3.81, 0.098, 9.432], [7.405, 5.312, 7.487], [1.419, 8.432, 9.061], [3.285, 7.091, 7.707], [7.002, 2.208, 8.145], [9.685, 7.836, 5.291], [5.295, 9.125, 11.76], [8.212, 3.936, 12.368], [7.711, 6.355, 9.832], [2.284, 6.57, 12.547], [8.864, 5.416, 12.051], [1.768, 1.733, 10.974], [2.399, 0.577, 13.753], [8.986, 1.328, 9.56], [1.435, 3.259, 10.383], [4.376, 4.826, 8.066], [4.156, 2.935, 15.422], [6.718, 3.81, 11.696], [9.976, 7.211, 15.21], [0.818, 4.401, 9.417], [0.984, 4.418, 7.822], [2.621, 1.12, 9.747], [2.566, 1.504, 12.355], [9.368, 2.627, 7.316], [7.5, 9.848, 18.008], [7.318, 6.586, 5.16], [1.026, 5.926, 5.565], [5.529, 4.662, 5.705], [0.966, 9.874, 19.52], [3.264, 6.384, 21.83], [5.752, 1.137, 23.589], [3.265, 9.883, 21.832], [6.206, 2.93, 19.575], [5.794, 6.384, 21.632], [0.547, 6.38, 21.653], [1.957, 4.563, 19.8], [5.751, 4.635, 23.586], [2.952, 1.13, 23.65], [4.646, 1.004, 19.962], [8.192, 8.132, 23.652], [0.506, 4.63, 23.609], [5.752, 8.14, 23.582], [8.521, 2.877, 21.838], [1.248, 4.509, 14.873], [5.942, 6.513, 19.556], [3.415, 4.539, 18.306], [4.816, 6.154, 17.769], [7.823, 2.769, 17.821], [1.935, 6.01, 17.769], [5.794, 9.891, 21.628], [1.803, 6.381, 23.233], [7.191, 8.149, 19.918], [0.817, 6.335, 19.57], [8.56, 4.937, 18.048], [9.639, 1.128, 22.132], [5.977, 9.882, 19.484], [7.044, 9.882, 23.217], [1.993, 1.203, 19.825], [0.548, 9.882, 21.652], [2.166, 2.89, 17.83], [9.863, 4.549, 19.778], [1.803, 2.879, 23.232], [4.855, 10.166, 17.696], [9.636, 4.628, 22.135], [1.891, 8.05, 19.456], [7.044, 6.381, 23.219], [1.803, 9.881, 23.233], [8.521, 9.88, 21.836], [9.958, 8.097, 20.088], [4.637, 4.801, 19.999], [5.796, 2.88, 21.63], [0.794, 2.814, 19.497], [9.218, 2.82, 11.827], [9.913, 1.136, 20.05], [7.044, 2.878, 23.219], [2.952, 8.131, 23.649], [4.383, 4.633, 22.113], [0.628, 2.726, 15.971], [7.652, 2.73, 15.691], [0.548, 2.875, 21.65], [3.267, 2.882, 21.834], [2.965, 5.39, 14.225], [3.446, 1.196, 18.273], [4.777, 2.945, 18.254], [4.382, 8.135, 22.111], [4.384, 1.133, 22.112], [7.274, 4.774, 16.388], [0.507, 8.132, 23.61], [8.19, 4.628, 23.65], [9.883, 6.639, 18.036], [9.637, 8.131, 22.135], [7.146, 4.747, 19.512], [5.735, 2.974, 14.949], [9.458, 2.194, 15.193], [0.508, 1.133, 23.61], [8.194, 1.128, 23.651], [2.207, 10.14, 17.874], [8.522, 6.38, 21.84], [2.95, 4.632, 23.648], [8.564, 8.49, 12.917], [5.321, 10.326, 15.57], [0.634, 6.039, 16.172], [7.364, 6.809, 17.798], [7.793, 3.938, 13.924], [3.644, 4.273, 16.188], [3.269, 8.152, 17.438], [-0.104, 1.964, 17.775], [1.385, 9.875, 13.481], [5.412, 8.289, 15.91], [6.098, 6.407, 16.166], [0.258, 8.014, 13.252], [10.008, 9.761, 18.096], [1.82, 1.587, 14.897], [4.676, 8.164, 19.809], [-0.365, 4.4, 16.861], [2.396, 6.929, 15.376], [6.122, 9.843, 13.04], [3.689, 3.382, 13.901], [6.988, 0.834, 15.679], [5.18, 5.766, 14.519], [5.632, 4.174, 13.302], [8.747, 0.952, 18.382], [8.683, 8.269, 18.514]]}, "run_times": ["melt and quench of 2 cells with the learned potential PET-MAD, 64 runs (167 atoms): 2,199 to 6,487 s each on 4 vCPUs (AMD EPYC, Intel Xeon).", "r²SCAN relaxation, 127 runs (167 atoms): 126 to 1,233 s each on 16 vCPUs (AMD EPYC, Intel Xeon).", "HSE06 single point, 4 runs (167 atoms): 661 to 1,401 s each on 16 vCPUs (AMD EPYC, Intel Xeon)."]}